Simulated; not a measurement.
{"formula": "Dy2O3", "space_group": "P-3m1", "property": "electric field gradients and quadrupole couplings", "method": {"name": "r²SCAN", "program": "our DFT code", "known_error": "In our tests on 74 crystals, 83 quadrupole couplings of various elements lay typically 10% from the measured ones, and within 25% four times in five, though small ones can be far off."}, "notes": ["The gradients are for atoms at rest. Vzz is the tensor's principal value of largest size. A coupling is the size of eQVzz/h, for the isotope's tabulated quadrupole moment Q (Stone, IAEA, INDC(NDS)-0833, 2021). A site's number counts its element's sites in the structure's order.", "Any hyperfine field from the 4f moments of Dy is left out.", "The remaining notes are on the crystal's structure and ground state.", "Dy is calculated as trivalent, with its 4f electrons held in the core, so their moment and levels are left out. Its PAW file is pslibrary's, regenerated with an added f projector that was set by agreement with VASP.", "The gap in r²SCAN is usually too narrow, but the 4f levels that are left out, above all Pr's and Tb's, can really lie inside a wide gap, and make the real one narrower still."], "caution": "The crystal's structure or ground state is in some doubt; see the notes after the results.", "values": {"sites": {"Dy": {"Vzz_1e21_V_per_m2": null}, "O1": {"Vzz_1e21_V_per_m2": -1.95, "asymmetry": 0.0, "Vzz_axis": "along c", "isotope": "17O", "quadrupole_coupling_size_MHz": 1.2, "highest_NQR_line_MHz": 0.361}, "O2": {"Vzz_1e21_V_per_m2": 0.39, "asymmetry": 0.0, "Vzz_axis": "along c (towards a neighbouring Dy)", "isotope": "17O", "quadrupole_coupling_size_MHz": 0.241, "highest_NQR_line_MHz": 0.072}}}, "structure": {"cell": {"a": 3.656, "c": 5.808}, "sites": [["Dy", "2d", "1/3", "2/3", 0.2491], ["O", "1a", 0, 0, 0], ["O", "2d", "1/3", "2/3", 0.6459]], "relaxed_in": "r²SCAN", "starting_structure": "a calculated one from the Open Quantum Materials Database"}, "ground_state": {"method": "r²SCAN", "program": "our DFT code", "energy_above_hull_meV_per_atom": 44, "magnetic_order_without_4f_moments": "none"}, "notes_on_the_results": {"notes": ["In 10²¹ V/m², Vzz comes out as +16.1 (asymmetry 0.00) at Dy. That isn't given as a value, since the 4f electrons are frozen as a round shell, which leaves out their own gradient.", "By Löwdin's projections, O1's p orbital along the axis of Vzz holds 1.70 electrons, and the two across it 1.67 each on average; O2's p orbital along the axis of Vzz holds 1.65 electrons, and the two across it 1.66 each on average. These counts move charge from anions to cations, so they compare only between sites with like neighbours, and to about 0.03 electron. In our tests an imbalance of under 0.2 electron followed the gradient poorly.", "The remaining notes are on the crystal's structure and ground state.", "The crystal lies 44 meV per atom above another structure of this formula, one from the Materials Project in space group Ia-3."]}, "run_times": {"this_property": ["Our DFT code, r²SCAN single point with electric field gradients (5 atoms, 700 k-points): 3 s on 4 vCPUs (AMD EPYC).", "Our DFT code, r²SCAN single point (5 atoms, 700 k-points): 6 s on 4 vCPUs (AMD EPYC).", "Together these used 36 vCPU-seconds."]}}